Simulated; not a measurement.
{"formula": "C18H10Cl2N2O4", "space_group": "P2_1/c", "property": "spin–orbit splittings at the band edges", "method": {"name": "r²SCAN with spin–orbit coupling", "program": "dft", "known_error": "In our tests on 11 semiconductors with no atom heavier than tellurium, r²SCAN's split-off energies were typically 5% under the measured ones (in Carrier and Wei, arXiv:cond-mat/0403409), while its gaps are usually too narrow, and its spin splittings have had only one test against measurement (Sakano et al., arXiv:1205.3005)."}, "notes": ["The bands, and so the gap, were made self-consistent with spin–orbit coupling, with no atom moved.", "The crystal has an inversion, which with time reversal keeps every level twofold, so no band's spins are split.", "Coordinates of k are in the reciprocal axes of the conventional cell."], "caution": "The crystal's structure or ground state is in some doubt; see the notes after the results.", "values": {"r²SCAN_gap_without_the_coupling_eV": 1.23, "r²SCAN_gap_with_the_coupling_eV": 1.23, "valence_top_at": "near k = (0.42, 0, −0.42)", "conduction_bottom_at": "zone-boundary point k = (0.5, 0, 0)", "valence_spin_splitting_meV": 0, "valence_spin_splitting_coefficient_α_eV_Å": 0, "conduction_spin_splitting_meV": 0, "conduction_spin_splitting_coefficient_α_eV_Å": 0}, "structure": {"cell": {"a": 12.197, "b": 3.72, "c": 17.51, "beta": 114.03}, "sites": [["C", "4e", 0.0104, 0.1621, 0.4338], ["C", "4e", 0.0149, 0.1682, 0.8626], ["C", "4e", 0.0868, 0.6466, 0.7096], ["C", "4e", 0.1028, 0.5244, 0.0708], ["C", "4e", 0.1972, 0.7105, 0.2147], ["C", "4e", 0.2059, 0.553, 0.147], ["C", "4e", 0.3902, 0.1835, 0.9466], ["C", "4e", 0.4076, 0.0218, 0.0301], ["C", "4e", 0.4874, 0.1446, 0.9205], ["H", "4e", 0.0844, 0.5185, 0.7644], ["H", "4e", 0.1004, 0.0631, 0.8674], ["H", "4e", 0.2447, 0.1872, 0.0176], ["H", "4e", 0.2752, 0.7685, 0.7733], ["H", "4e", 0.2901, 0.0541, 0.6503], ["O", "4e", 0.2958, 0.1589, 0.4067], ["O", "4e", 0.3201, 0.0458, 0.0539], ["N", "4e", 0.1104, 0.1334, 0.5042], ["Cl", "4e", 0.4694, 0.1862, 0.3248]], "relaxed_in": "r²SCAN+rVV10", "starting_structure": "a measured one from the Crystallography Open Database"}, "ground_state": {"method": "r²SCAN+rVV10", "program": "dft", "energy_above_hull_meV_per_atom": 317, "magnetic_order": "none"}, "notes_on_the_results": {"notes": ["Without the coupling, neither edge is a threefold level that lies clear of the other bands, so no split-off energy is given.", "The remaining notes are on the crystal's structure and ground state.", "Its volume ends 6% smaller than in the measured structure from which it began. The calculation leaves out thermal and zero-point expansion.", "In our tests on crystals of molecules, so narrow a gap in r²SCAN+rVV10 was typically 25 to 40% narrower than HSE06's, which may itself be too narrow."]}, "run_times": {"this_property": ["r²SCAN single point, 2 runs (72 atoms): 9 s (18 k-points) and 15 s (60 k-points) on 16 vCPUs.", "r²SCAN single point with band energies, 2 runs (72 atoms, 18 k-points): 18 s (bands at 34 k-points) and 26 s (bands at 39 k-points) on 16 vCPUs (AMD EPYC).", "r²SCAN+SOC single point with band energies (72 atoms, 18 k-points, with a search for the band edges over many further k-points): 86 s on 16 vCPUs (Intel Xeon).", "Together these used 41 vCPU-minutes."]}}